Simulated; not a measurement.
{"material": "AlN with Nd on 25% of the cation sites, stress-free", "series": ["AlN with 12 X on cation sites, in a cell of 48 formula units, stress-free: the element X changes", "AlN with n Nd on cation sites, in a cell of 48 formula units, stress-free: the number n changes"], "method": "Plane-wave PAW DFT in our DFT code, with static nuclei, in a neutral periodic cell of 48 formula units, Al36Nd12N48. Structures were searched with the learned potential PET-MAD, which also proposed the steps, and relaxed on r²SCAN+rVV10's forces at the k-point (¼, ¼, ¼). Values in r²SCAN, PBEsol and LDA are each relaxed again in that functional, on its own lattice, and HSE06's are single points on the r²SCAN+rVV10 structures. Energies, gaps and charges are taken on four k-points that include Γ, after a search for lower electronic states, which also tries spin in the main method, and in the others if the gap is narrow. A gap is between the last filled and the first empty level there, a defect's included. The smooth cutoff is centred at 570 eV, or 510 eV in HSE06. The cell's size and c/a are free, and it keeps its hexagonal shape. The cations are in one fixed quasi-random arrangement. The 4f shell of Nd is held in the core. Coordinations are Hoppe's effective ones, with their weighted bond lengths. The dopants' and vacancies' sites aren't searched again in the reversed state, so it can differ in energy. Uniform reversal is a climbing elastic band on which the columns of atoms along c are held in step. The atoms are otherwise free. A barrier is its top over the starting state. That top wasn't tested for a second unstable direction, so a lower way may lie beside it. The polarisation is half the charge that a reversal moves along c, by Berry phases. Those phases, and the images' and the reversed state's energies, are at (¼, ¼, ¼). The steepest slope is the field along c at which the band's own path would run downhill throughout. Nothing is relaxed in a field, so it only estimates the intrinsic coercive field. Real films switch by nuclei and moving walls, at lower fields. The free path holds no atoms, and its barrier depends on the cell's size. It was searched with PET-MAD, on which its way between the saddles rests. The other methods have only the saddle that is highest in the main one.", "known_errors": ["The checks against measurements give mean differences, for r²SCAN+rVV10 unless another method is named. Our marks were set beforehand. A value's is in brackets, and changes between compositions or stresses have to be within 50% of their size, with 80% going the right way.", "The polarisation, against the remanent one of AlScN, AlBN, AlYN, AlGdN, GaScN and ZnMgO films: 7% off on 15 values (mark 10%); the changes are 37% off; 6 of 6 go the right way. This met our marks.", "The steepest slope of a uniform reversal's energy against its polarisation, in stress-free cells, against alloy films' coercive fields: 4.0 times as large on 9 values (mark 50%). This missed our marks. In clamped AlScN it's 6 times. Films switch by nuclei and moving walls.", "That slope's relative changes, against those of coercive fields: the changes are 39% off; 12 of 14 go the right way. This met our marks.", "Barriers have no measured values. Other dopants weren't checked, nor the effects of vacancies.", "VASP's r²SCAN+rVV10 differs by 1% on 6 barriers (of 228 meV per formula unit on average).", "In undoped crystals, on 24 barriers (of 409 meV per formula unit on average), the differences from the RPA are 3% for r²SCAN+rVV10, 4% for r²SCAN, 8% for PBEsol, 4% for LDA and 2% for HSE06.", "The free path is searched twice, the second time harder, and the lower sound one is kept. ", "Our DFT code warns that the Berry phases' mesh is coarse, but 2×2×4 k-points changed 7 polarisations by 0.2% at most.", "Another quasi-random arrangement of the dopants changed 12 uniform barriers by 4% on average, and 19 meV per formula unit at most."], "starting_state": {"r²SCAN+rVV10": {"a_A": 3.3, "c_A": 5.236, "c_over_a": 1.587, "mean_u": 0.3853, "least_and_most_buckling_of_a_column_A": [0.13, 0.81], "volume_per_cation_site_A3": 24.69, "by_element": {"Al": {"coordination": 3.9, "bond_A": 1.92, "bader_charge_e": 2.48}, "Nd": {"coordination": 4.1, "bond_A": 2.316, "bader_charge_e": 1.84}, "N": {"coordination": 3.3, "bond_A": 1.941, "bader_charge_e": -2.32}}}, "gap_eV": {"r²SCAN+rVV10": 2.72, "HSE06": 3.45}}, "uniform_reversal": {"by the layered hexagonal structure": {"motion": "Each buckled layer flattens, and buckles the other way.", "barrier_meV_per_formula_unit": {"r²SCAN+rVV10": 318.9, "r²SCAN": 323.6, "PBEsol": 261.5, "LDA": 266.7, "HSE06": 310.7}, "polarisation_uC_per_cm2": {"r²SCAN+rVV10": 115.1, "r²SCAN": 114.7, "PBEsol": 113.7, "LDA": 115.7}, "steepest_slope_as_a_field_there_and_back_MV_per_cm": {"r²SCAN+rVV10": [37.2, 32.9], "r²SCAN": [37.4, 33.5], "PBEsol": [38.0, 34.6], "LDA": [39.1, 35.6]}, "reversed_state's_energy_meV_per_formula_unit": {"r²SCAN+rVV10": 15.9, "r²SCAN": 15.6, "PBEsol": 14.6, "LDA": 15.3}, "r²SCAN+rVV10": {"anions'_mean_travel_against_the_cations_A": 1.198, "effective_charge_of_an_anion_over_that_travel_e": -2.96, "images": {"charge_switched_uC_per_cm2": [0.0, 4.1, 10.6, 24.0, 45.9, 77.2, 113.7, 149.6, 181.2, 204.1, 218.7, 225.4, 230.2], "energy_meV_per_formula_unit": [0.0, 20.1, 56.8, 126.6, 213.8, 289.1, 319.3, 290.6, 219.0, 135.8, 68.6, 35.2, 15.9], "largest_force_left_eV_per_A": 0.07}}, "top": {"r²SCAN+rVV10": {"a_A": 3.498, "c_A": 4.573, "c_over_a": 1.307, "mean_u": 0.4988, "least_and_most_buckling_of_a_column_A": [-0.02, 0.03], "volume_per_cation_site_A3": 24.24, "by_element": {"Al": {"coordination": 4.0, "bond_A": 1.95, "bader_charge_e": 2.49}, "Nd": {"coordination": 4.5, "bond_A": 2.325, "bader_charge_e": 1.84}, "N": {"coordination": 3.5, "bond_A": 1.971, "bader_charge_e": -2.33}}}, "gap_eV": {"r²SCAN+rVV10": 1.74, "HSE06": 2.36}}}}, "lowest_free_path_found": {"search": "PET-MAD relaxed 10 paths, towards 1 reversed state. The one that was kept, by its r²SCAN+rVV10 top, began as the route by the layered hexagonal structure, taken by single columns. It has 9 high summits in PET-MAD, of which r²SCAN+rVV10 refined 3.", "barrier_meV_per_formula_unit": {"r²SCAN+rVV10": 58.3, "r²SCAN": 54.5, "PBEsol": 55.0, "LDA": 58.5, "HSE06": 50.3}, "PET-MAD": {"deepest_well_on_the_way_under_both_polar_states_meV_per_formula_unit": 7}, "r²SCAN+rVV10": {"barrier_eV_per_cell": 2.8, "barrier_over_the_lowest_uniform_one": 0.18, "columns_at_the_top": {"under a fifth of the way": 6, "on their way": 2, "over four fifths of the way": 16}}, "top": {"r²SCAN+rVV10": {"a_A": 3.322, "c_A": 5.252, "c_over_a": 1.581, "mean_u": 0.5515, "least_and_most_buckling_of_a_column_A": [-0.73, 0.83], "volume_per_cation_site_A3": 25.1, "by_element": {"Al": {"coordination": 3.9, "bond_A": 1.914, "bader_charge_e": 2.48}, "Nd": {"coordination": 4.2, "bond_A": 2.338, "bader_charge_e": 1.87}, "N": {"coordination": 3.2, "bond_A": 1.932, "bader_charge_e": -2.33}}}, "gap_eV": {"r²SCAN+rVV10": 2.68, "HSE06": 3.42}}}, "changes": {"from": "AlN, stress-free", "the barrier to uniform reversal by the layered hexagonal structure, in meV per formula unit": {"r²SCAN+rVV10": 92.7, "r²SCAN": 88.8, "PBEsol": 67.0, "LDA": 72.6, "HSE06": 87.1, "methods_agree_on_the_sign": "yes"}, "the barrier on the lowest free path found, in meV per formula unit": {"r²SCAN+rVV10": -36.7, "r²SCAN": -36.9, "PBEsol": -37.5, "LDA": -37.5, "HSE06": -41.7, "methods_agree_on_the_sign": "yes"}, "the polarisation that reverses by the layered hexagonal structure, in μC/cm²": {"r²SCAN+rVV10": -19.9, "r²SCAN": -20.0, "PBEsol": -20.1, "LDA": -20.3, "methods_agree_on_the_sign": "yes"}}, "r²SCAN+rVV10_structure_at_the_top_by_the_layered_hexagonal_structure": {"cell_A": [[10.495, 0.0, 0.0], [0.0, 12.119, 0.0], [0.0, 0.0, 9.147]], "fractional_positions": {"Al": "0.9922 0.0097 0.9641; 0.1332 0.2580 0.9913; 0.9885 0.1598 0.2313; 0.1499 0.4249 0.1885; 0.9937 0.0078 0.4790; 0.1356 0.2650 0.4499; 0.9869 0.1696 0.7098; 0.1447 0.4149 0.7514; 0.9889 0.5073 0.9438; 0.9989 0.6765 0.2482; 0.1502 0.9184 0.2523; 0.9929 0.5050 0.4987; 0.1506 0.7596 0.4777; 0.9878 0.6723 0.7009; 0.1540 0.9221 0.6963; 0.3170 0.2547 0.2213; 0.5216 0.4076 0.2256; 0.5147 0.2524 0.4576; 0.3443 0.4798 0.9708; 0.5138 0.7312 0.9658; 0.5049 0.9032 0.2478; 0.5112 0.7470 0.4820; 0.5055 0.9070 0.6970; 0.8401 0.2472 0.9537; 0.6760 0.1521 0.2508; 0.6752 0.9907 0.4737; 0.8336 0.2464 0.4843; 0.6742 0.1539 0.6903; 0.8411 0.4154 0.7165; 0.6840 0.5046 0.9562; 0.8381 0.7515 0.9497; 0.8482 0.9200 0.2464; 0.6860 0.5011 0.4798; 0.8370 0.7546 0.4889; 0.6820 0.6719 0.7124; 0.8411 0.9190 0.6980", "Nd": "0.1461 0.7595 0.9765; 0.3335 0.0070 0.9943; 0.5177 0.2442 0.9813; 0.3390 0.0229 0.4571; 0.3062 0.1764 0.7234; 0.5182 0.4148 0.7161; 0.3245 0.6602 0.2240; 0.3185 0.4751 0.4709; 0.3249 0.6754 0.7292; 0.6739 0.9817 0.9718; 0.8577 0.4067 0.2212; 0.6859 0.6692 0.2210", "N": "0.9990 0.0060 0.2359; 0.1241 0.2679 0.2164; 0.9962 0.1668 0.4728; 0.1248 0.4130 0.4679; 0.9957 0.0104 0.7069; 0.1216 0.2660 0.7261; 0.9898 0.1663 0.9682; 0.1417 0.4211 0.9713; 0.0288 0.5303 0.2191; 0.1417 0.7652 0.2498; 0.9922 0.6648 0.4866; 0.1438 0.9212 0.4753; 0.9981 0.5084 0.7218; 0.1310 0.7676 0.7019; 0.9708 0.6569 0.9607; 0.1427 0.9391 0.9713; 0.3295 0.9525 0.2330; 0.5170 0.2428 0.2424; 0.3169 0.2285 0.4380; 0.5381 0.4097 0.4539; 0.3302 0.9709 0.7130; 0.5170 0.2262 0.6964; 0.2995 0.2063 0.0037; 0.5233 0.4301 0.9810; 0.3339 0.4322 0.1981; 0.5034 0.7545 0.2468; 0.3281 0.6764 0.4796; 0.5213 0.9079 0.4749; 0.3098 0.4722 0.7447; 0.5262 0.7512 0.6984; 0.3720 0.6358 0.9771; 0.4924 0.8782 0.9701; 0.6722 0.9900 0.2453; 0.8299 0.2225 0.2356; 0.6724 0.1565 0.4718; 0.8390 0.4164 0.4914; 0.6736 0.9933 0.6994; 0.8271 0.2469 0.7005; 0.7017 0.1632 0.9654; 0.8407 0.4094 0.9459; 0.6683 0.4863 0.2123; 0.8632 0.7702 0.2338; 0.6806 0.6620 0.4860; 0.8400 0.9182 0.4787; 0.7009 0.5152 0.7234; 0.8351 0.7593 0.7042; 0.6799 0.6697 0.9490; 0.8653 0.9019 0.9635"}}, "run_times": ["one route's r²SCAN+rVV10 relaxations and elastic bands in our DFT code, with starts and steps from PET-MAD (96 atoms): 1,407 s on 8 vCPUs (Intel Xeon).", "a search for paths with PET-MAD, and its r²SCAN+rVV10 saddles in our DFT code, 2 runs (96 atoms): 3,198 to 4,704 s each on 16 vCPUs (Intel Xeon).", "r²SCAN+rVV10 single points in our DFT code, with a search for lower electronic states and Bader charges (96 atoms): 1,209 s on 8 vCPUs (Intel Xeon).", "the phases, bands and saddle relaxed again in r²SCAN, in our DFT code, with steps from PET-MAD (96 atoms): 999 s on 8 vCPUs (Intel Xeon).", "r²SCAN single points in our DFT code, with a search for lower electronic states (96 atoms): 546 s on 8 vCPUs (Intel Xeon).", "the phases, bands and saddle relaxed again in PBEsol, in our DFT code, with steps from PET-MAD (96 atoms): 3,707 s on 8 vCPUs (Intel Xeon).", "PBEsol single points in our DFT code, with a search for lower electronic states (96 atoms): 199 s on 8 vCPUs (AMD EPYC).", "the phases, bands and saddle relaxed again in LDA, in our DFT code, with steps from PET-MAD (96 atoms): 1,228 s on 8 vCPUs (Intel Xeon).", "LDA single points in our DFT code, with a search for lower electronic states (96 atoms): 454 s on 8 vCPUs (Intel Xeon).", "HSE06 single points in our DFT code, with a search for lower electronic states (96 atoms): 29 s on one H100.", "r²SCAN+rVV10 single points in our DFT code, with a search for lower electronic states and Berry phases (96 atoms): 514 s on 8 vCPUs (Intel Xeon).", "r²SCAN single points in our DFT code, with a search for lower electronic states and Berry phases (96 atoms): 328 s on 8 vCPUs (Intel Xeon).", "PBEsol single points in our DFT code, with a search for lower electronic states and Berry phases (96 atoms): 279 s on 8 vCPUs (Intel Xeon).", "LDA single points in our DFT code, with a search for lower electronic states and Berry phases (96 atoms): 201 s on 8 vCPUs (Intel Xeon)."]}